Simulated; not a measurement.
{"formula": "AgMn(SeO4)2", "space_group": "C2/m", "property": "magnetocrystalline anisotropy and orbital moments", "method": {"name": "r²SCAN with spin–orbit coupling, in the projected form, by second variation", "program": "dft", "known_error": "Our tests hardly cover such a crystal, and so don't give its error. r²SCAN has no unique form for spins that can tilt. On 60 random magnets with small cells, in the DFT code but with older PAW data and coarser k-meshes, the spin–orbit part in its multicollinear form, which we trust less, differed from the projected form's by a median of 21%, and had the other sign for 6. In the projected form, second variation came within 10% of self-consistent runs for 56 of the 58 of those that had both."}, "notes": ["In the calculated order, spins are opposed in half of the Mn–Mn pairs at 4.87 Å and in all at 5.55 Å. The real crystal's pattern can be another.", "The anisotropy is for 0 K, and includes the dipolar energy. We haven't tested the orbital moments against measurements.", "The remaining notes are on the crystal's structure and ground state.", "r²SCAN can choose the wrong magnetic order, or give one to a crystal that really has none."], "caution": "Some of these results are doubtful; see the notes after them.", "structure": {"cell": {"a": 7.993, "b": 5.551, "c": 7.284, "beta": 93.92}, "sites": [["Ag", "2a", 0, 0, 0], ["Mn", "2c", 0, 0, 0.5], ["Se", "4i", 0.3682, 0, 0.7259], ["O", "4i", 0.2342, 0, 0.5383], ["O", "4i", 0.2853, 0, 0.9217], ["O", "8j", 0.0136, 0.2566, 0.2935]], "relaxed_in": "r²SCAN", "starting_structure": "a calculated one, made by putting other elements into a structure from the Materials Project or the Crystallography Open Database and relaxing it with the learned potential PET-OMat"}, "values": {"anisotropy_constant_MJ_per_m3": 0.064, "anisotropy_energy_meV_per_magnetic_atom": 0.064, "easy_axis": "[−0.19 0.11 1]", "hard_axis": "[1 0.03 0.29]", "direction_is_clear_of_the_known_error": null, "orbital_moments_μB": {"spins along [−0.19 0.11 1]": {"Mn": -0.02}, "spins along [0 1 −0.07]": {"Mn": -0.018}}}, "ground_state": {"method": "r²SCAN", "program": "dft", "energy_above_hull_meV_per_atom": 67, "magnetic_order": "antiferromagnetic"}, "notes_on_the_results": {"notes": ["These values may be far off, even in sign, since it is an insulator whose Mn has 4 of one spin's d orbitals, and none of the other's, over 80% full.", "Spin–orbit coupling is added to the collinear state by second variation. In r²SCAN the spin moments within atomic spheres are Mn ±3.26 μB. Without spin–orbit coupling, and on a rough k-mesh, the gap is about 0.7 eV.", "The easiest direction comes out as [−0.19 0.11 1]. Spins along [0 1 −0.07] cost 0.064 meV per magnetic atom more, and along [1 0.03 0.29], the hardest, 0.729. The barrier between the first two is K = 0.064 MJ/m³. In our tests on insulators semilocal functionals have missed by as much as this K, so which direction is easiest is in some doubt. The order has less symmetry than the crystal, and this is for the domain whose spins are reversed by the shortest step along [110] and kept by that along [1 −1 0].", "In meV per magnetic atom, the energy along [0 1 −0.07] less that along [−0.19 0.11 1] is made of +0.053 from spin–orbit coupling in second variation and +0.011 from the dipolar fields between the atoms (without a sample's shape). Half the change in each element's spin–orbit energy is Ag +0.011, Mn +0.059, Se −0.007, O −0.009. That splits what two elements cause together equally between them, and would add up to the first part if second order were exact.", "Orbital moments are means over a site's atoms, projected on orthogonalised (Löwdin) atomic orbitals, in second variation, and positive where parallel to the atom's spin.", "The dipolar part is summed over the spin density of the run without spin–orbit coupling. It leaves out each atom's field on itself, taking an atom to be all the points that lie nearest to it.", "In its projected form, r²SCAN sees the spin density only along the direction that is being tested, so a tilt of the spins away from that direction has no exchange field.", "The finest k-mesh has 432 points, with a smearing of 0.05 eV. The directions are compared by their free energies at that smearing. The PAW data and the cutoff, of 594 eV, are the defaults of the DFT code.", "The remaining notes are on the crystal's structure and ground state.", "Without a U, the gap in r²SCAN of a compound with moments on an open d shell can be several times too narrow."]}, "run_times": {"this_property": ["r²SCAN single point (24 atoms, 54 k-points, spin-polarised): 92 s on 8 vCPUs (Intel Xeon).", "NumPy and SciPy, dipolar sum over the spin density: 27 s on 8 vCPUs (Intel Xeon).", "r²SCAN single point with force-theorem magnetic anisotropy, continued from the converged state (24 atoms, 54 k-points, 432-point k-mesh for the non-self-consistent bands, spin-polarised): 15 min on 8 vCPUs (Intel Xeon).", "Together these used 2.2 vCPU-hours."]}}